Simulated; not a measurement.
{"film": "amorphous In–Ga–Zn oxide (In:Ga:Zn = 2:1:2)", "defect": "one H in an oxygen vacancy", "method": "Plane-wave PAW DFT in VASP 6.6.1, with the potentials In_d, Ga_d_GW, Zn, O and H, at 450 eV, in a periodic amorphous cell of about 72 metal atoms, made self-consistent at the one k-point (¼, ¼, ¼). Each run begins with a rough one in PBEsol, which in a charged cell gives a BRMIX warning, as it starts from neutral atoms. Every run is a single point at a structure that r²SCAN relaxed in our DFT code, in a cell that a learned potential had quenched. A defect's structure is a minimum from a search about one site. It needn't be the lowest there, nor its charge the stable one. The cell has one defect for about 100 O, and a uniform background cancels any charge. Its O are matched to the perfect film's by the least movement, which also names any vacant site, and a distance from the defect is from the nearest of that site and its H. r²SCAN and LAK are meta-GGAs, and HSE06 is a screened hybrid. A shift is a core electron's binding energy, as XPS sees it, less its element's mean in the perfect cell. An initial-state shift has no hole, and is that of the depth of r²SCAN's 1s level, for the metals too. A shift with the hole comes from the cost in total energy of taking an electron from one atom's O 1s, In 3d, Ga 2p or Zn 2p shell and out of the cell, while the valence electrons relax, without spin, and the atoms and the other core electrons are held. That cost less the 1s level's depth is set against its mean over eight O, or two atoms of that metal, drawn at random from the perfect cell, and the difference is added to the initial-state shift. A defect's cell is aligned with the perfect one on the levels of the half of the atoms that lie furthest from the defect. The atoms described are any hydroxyl's O, the nearest metal to any H on metal and, where electrons are trapped, the nearby metal or pair of metals whose spheres gain most s electrons in r²SCAN. Beside an H, those must also match the metals that hold the electrons in our DFT code. If that leaves no O or no metal, the most changed one is added, which is that within 4 Å whose 1s level the defect moves most, up or down. In, Ga and Zn count as bonded to O within 2.65, 2.35 and 2.5 Å, and to H within 2.45, 2.2 and 2.25, and H to O within 1.3.", "film's_making": "The film is modelled by 7 cubic, periodic and stoichiometric cells of 161 atoms, with no surface and no hydrogen of their own. A learned potential cooled each from a melt, at 10 K/ps from 1,900 to 700 K, at no pressure. 1 more of this film's cells was dropped for beginning to crystallise. r²SCAN relaxed the cells to zero pressure, though a cube keeps a shear stress of about 1 GPa, and aged them: it put a vacancy (neutral, and +2) or a proton at each O, or a hydride beside each metal atom, relaxed, undid that and relaxed again, and kept any form that was over 0.04 eV lower with no O–O or metal–metal bond. A wider search can still find lower ones. A sputtered or ALD film isn't made so, and its structure may differ.", "known_errors": "An initial-state shift can have the wrong sign beside a defect: in our first 450 or so defects, r²SCAN's hole added 0.4 to 1.0 eV at a hydroxyl, and took 0.3 to 1.0 eV from a metal with trapped electrons, 0.2 ± 0.1 from a hydride's metal and 0.1 ± 0.2 from an O beside a vacancy. Beside a charged defect that was alone, with no free carriers, the shifts would be roughly 0.2 eV higher for each positive charge and lower for each negative one, which can be 100% of them, and that isn't added. The few drawn atoms leave the zero of the shifts with a hole unsure by about 0.04 eV, or 8% of a shift of 0.5 eV. In five defects' cells, a cutoff of 600 eV or four k-points moved r²SCAN's shifts by at most 0.01 eV, or 2% of their mean size. Between gases, such shifts were within about 5% of those of PySCF with all electrons, though each metal had only two or three gases. No larger cell was tried, and no second code has repeated a film.", "lab_check": "Against hydroxyls' measured O 1s shifts in eight crystalline hydroxides and oxyhydroxides, r²SCAN's were 14% (0.16 eV) off on average, mostly too small, which passes our bar of 25%. LAK's and HSE06's were 12% off. In amorphous InGaZnO₄, ZnGa₂O₄ and ZnAl₂O₄, seven separations of O 1s from a metal's line, less the same in that metal's own oxide, were 92% (0.23 eV) off in r²SCAN, which misses that bar, though the sources themselves scatter by 0.1 to 0.3 eV. The shifts of metal–metal bonds in GaSe and InSe had the right sign and were 33% too small, but are too few for a test. No shift at a vacancy or a hydride was checked.", "series": "XPS shifts: single H atoms in oxygen vacancies in amorphous In–Ga–Zn oxide (In:Ga:Zn = 2:1:2)", "cell": {"name": "cell 5, site 159", "atoms_with_no_defect": "In28 Ga14 Zn28 O91", "side_Å": 12.76, "film's_density_g/cm³": 6.03}, "charge": "−1", "hydrogen_is": "H on metal", "metals_about_the_vacant_site_in_the_perfect_film": "GaZn3", "atoms_within_4_Å_of_the_defect_or_described_below,_by_their_numbers_in_this_cell,_xyz_in_Å": "the vacant site: 0.18 0.64 0.17; H 160: 0.00 0.00 0.00; Ga 29: -1.11 -0.58 -0.96; Zn 64: 0.03 0.47 1.83; Zn 49: -1.00 2.76 0.59; O 95: 2.03 0.66 1.88; O 120: -1.98 0.42 1.80; O 117: -0.20 -0.94 -2.57; Zn 55: 2.96 0.38 0.16; O 89: 1.06 -2.59 0.17; In 8: 1.57 2.74 1.42; O 75: -2.17 0.69 -1.84; O 146: -2.36 -1.80 -0.40; O 100: 1.15 1.36 -2.64; O 110: -0.04 -1.11 2.99; Zn 62: 1.12 -2.34 2.02; O 144: 2.96 2.39 -0.20; O 96: -0.27 3.71 -1.06; Zn 56: 1.97 -0.50 -2.77; O 94: 3.08 -0.99 -1.24; In 17: 1.77 3.14 -1.79; O 99: -2.92 2.68 0.15; In 24: -0.68 1.00 -3.52; In 1: -3.39 -1.28 1.35; O 158: -0.25 1.26 4.02", "about_this_form": ["A wider search in r²SCAN has since found a lower form at this site and charge.", "In r²SCAN this form's highest filled level lies over the conduction edge or within 0.3 eV of it, so in a larger cell the band may take its electrons.", "Its H is bonded as at charge +1, and metals nearby trap the two further electrons. Except in Ga-rich films with no In, such forms nearly always lie over their site's form at +1 in HSE06, even with the Fermi level at the conduction edge."], "atoms": [{"line": "O 1s of atom 89", "is": "the most changed O within 4 Å", "neighbours_(and_how_many_O_each_metal_has)": "Zn at 1.86 Å (4 O), Zn at 1.95 Å (4 O), In at 2.02 Å (5 O)", "from_the_defect_Å": 2.81, "in_the_perfect_film": "Zn at 1.91 Å (4 O), Zn at 2.03 Å (4 O), In at 2.09 Å (5 O), Ga at 2.33 Å (5 O)", "moved_from_there_Å": 0.46, "initial-state_shift_in_r²SCAN_eV": -0.28, "of_which_the_change_from_the_perfect_film_eV": -0.6, "shift_with_the_hole_eV": {"r²SCAN": -0.23, "LAK": -0.22, "HSE06": -0.24}}, {"line": "Ga 2p of atom 29", "is": "the nearest metal to an H on metal", "neighbours": "O at 1.83, 1.87 and 1.88 Å; H at 1.58 Å; nearest metal In at 3.04 Å", "from_the_defect_Å": 1.58, "in_the_perfect_film": "O at 1.86, 1.88, 1.90, 1.98 and 2.33 Å; nearest metal Zn at 2.85 Å", "moved_from_there_Å": 0.43, "initial-state_shift_in_r²SCAN_eV": -0.08, "of_which_the_change_from_the_perfect_film_eV": 0.03, "shift_with_the_hole_eV": {"r²SCAN": -0.27, "LAK": -0.29, "HSE06": -0.29}}, {"line": "In 3d of atom 8", "is": "a metal with a share of the trapped electrons", "neighbours": "O at 2.09, 2.16 and 2.19 Å; nearest metal Zn at 2.71 Å", "from_the_defect_Å": 2.82, "in_the_perfect_film": "O at 2.07, 2.10, 2.12, 2.13 and 2.23 Å; nearest metal Zn at 3.09 Å", "moved_from_there_Å": 1.64, "s_electrons_gained_in_r²SCAN": 0.18, "initial-state_shift_in_r²SCAN_eV": 0.52, "of_which_the_change_from_the_perfect_film_eV": 0.42, "shift_with_the_hole_eV": {"r²SCAN": -0.06, "LAK": -0.08, "HSE06": -0.1}}, {"line": "Zn 2p of atom 49", "is": "a metal with a share of the trapped electrons", "neighbours": "O at 1.97, 2.03 and 2.11 Å; nearest metal In at 2.71 Å", "from_the_defect_Å": 2.46, "in_the_perfect_film": "O at 1.94, 1.96, 2.02 and 2.05 Å; nearest metal Ga at 2.85 Å", "moved_from_there_Å": 1.24, "s_electrons_gained_in_r²SCAN": 0.06, "initial-state_shift_in_r²SCAN_eV": 0.85, "of_which_the_change_from_the_perfect_film_eV": 1.0, "shift_with_the_hole_eV": {"r²SCAN": 0.23, "LAK": 0.17, "HSE06": 0.18}}], "other_atoms_within_4_Å": {"columns": "the atom (and its neighbours), its distance from the defect in Å, its initial-state shift in r²SCAN, and the change in that from the perfect film, in eV", "rows": ["Zn 64 (4 O and 1 H, was 5 O) 1.67 0.47 0.70", "O 95 (InZn3) 2.52 0.17 0.35", "O 120 (In2GaZn) 2.71 -0.61 0.02", "O 117 (InGaZn2) 2.74 -0.09 0.07", "Zn 55 (4 O) 2.80 0.39 0.21", "O 75 (InGaZn2) 2.93 -0.20 0.29", "O 146 (InGaZn) 2.99 -0.15 0.10", "O 100 (In2Zn2) 3.07 -0.54 0.09", "O 110 (GaZn3) 3.19 -0.85 -0.49", "Zn 62 (4 O) 3.29 -0.51 -0.36", "O 144 (In3Zn) 3.31 0.28 -0.19", "O 96 (InZn3) 3.34 0.20 0.03", "Zn 56 (5 O) 3.43 -0.37 0.12", "O 94 (Zn4) 3.47 0.08 -0.08", "In 17 (5 O) 3.56 0.32 0.08", "O 99 (In2Zn2) 3.71 -0.09 0.29", "In 24 (6 O) 3.73 -0.28 0.09", "In 1 (5 O) 3.87 -0.15 -0.12", "O 158 (InGaZn2, was InZn2) 3.92 -0.48 0.01"]}, "initial-state_shifts_in_r²SCAN_of_the_cell's_90_O": {"mean_change_from_the_perfect_film_of_the_13_within_4_Å_eV": -0.01, "greatest_eV": {"here": 1.22, "at_the_same_sites_in_the_perfect_film": 1.16}, "number_over_+0.8_eV": {"here": 1, "at_the_same_sites_in_the_perfect_film": 4}}, "rough_addition_to_the_shifts_beside_the_defect_if_it_were_alone,_with_no_background_or_free_carriers,_as_a_point_charge_in_the_film's_calculated_static_permittivity_eV": -0.2, "mean_seconds_for_one_hole_on_16_vCPUs,_with_the_last_two_starting_from_r²SCAN's_orbitals": {"the start in PBEsol": 247, "r²SCAN": 396, "LAK": 552, "HSE06": 2452}, "run_times": ["r²SCAN ground state, with core levels and field gradients, in VASP, 2 runs (161 atoms): 564 to 777 s each on 16 vCPUs (AMD EPYC).", "single points with a core hole in r²SCAN, then LAK, then HSE06, in VASP, 4 runs (161 atoms): 3,456 to 3,915 s each on 16 vCPUs (AMD EPYC, Intel Xeon).", "LAK ground state, with core levels and field gradients, in VASP (161 atoms): 648 s on 16 vCPUs (Intel Xeon).", "HSE06 ground state, with core levels and field gradients, in VASP (161 atoms): 2,379 s on 16 vCPUs (AMD EPYC)."]}